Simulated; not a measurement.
{"title": "Dissociative adsorption, on bare Ru(0001): SiH₄ dissociates at its bond to H", "sort": "dissociative adsorption", "process": "Steps of this sort occur in chemical vapour and atomic layer deposition. These molecules and this surface are one of many combinations that were calculated for comparison, and need not be a working process.", "equation": "SiH₄ → SiH₃* + H*", "notation": "A star marks what is bound to the surface.", "surface": "bare Ru(0001)", "molecules": ["SiH₄, silane"], "series": [{"series": "on several surfaces: SiH₄ dissociates at its bond to H", "what_changes": "the surface", "here": "bare Ru(0001)"}, {"series": "on bare Ru(0001): MH₄ dissociates at its bond to H", "what_changes": "the central atom M", "here": "Si"}, {"series": "on bare Ru(0001): SiL₄ dissociates at its bond to L", "what_changes": "the ligand L", "here": "H"}, {"series": "on bare Ru(0001): a precursor of Si dissociates at its bond to H", "what_changes": "the rest of the precursor", "here": "SiH₄"}, {"series": "on bare Ru(0001): SiH₄ loses one H after another, the first as it arrives from the gas", "what_changes": "the number of ligands already lost", "here": 0}], "method": {"slab": "The slab was cut from the bulk crystal, with 4 atomic layers. The lowest 2 are held at the bulk's places. The cell has r²SCAN+rVV10's own lattice constants. For this record DFT relaxed all but the 32 held atoms of the slab's 64 (Ru₆₄), in a periodic cell of 10.79 by 10.79 Å at 120° (1.01 nm²) that is 25 Å high.", "dft": "Plane-wave PAW DFT in our DFT code, with a cutoff of 510 eV (around which the plane waves fade out), a 3×3 mesh of k-points shifted from Γ by 0.5 and 0.5 of a step, Gaussian smearing of 0.2 eV and a dipole correction. Each gas is one molecule in a box, at the same cutoff. Structures were converged on r²SCAN+rVV10's own forces, to 0.03 eV/Å unless a doubt says otherwise, by our optimiser, in which a learned potential only chooses the next point. Each energy is then a single point with a search for lower electronic states, magnetic ones included. The values in rev-vdW-DF2 and RPBE are such single points on r²SCAN+rVV10's structures, and not those methods' own minima or saddles. RPBE has no dispersion term, so can put a state that dispersion binds, as it does a large adsorbed molecule, far too high.", "search": "Paths were searched with the potential PET-MAD (PET-MAD-S 1.6, learned from r²SCAN without spin), with D3(BJ) added. From 8 choices of reacting atoms it relaxed 221 poses with the bonds half made, tried to climb from 32 of them to saddles, and drove the bonds from 20 other starts, and found 23 paths, repeats included. The choices were of these sorts: over one Ru atom; with the molecule's Si brought to a Ru atom bonded to nine Ru, and its H to a Ru atom bonded to nine Ru; with only the ligand brought to a Ru atom bonded to nine Ru. A second learned potential made 153 further searches for saddles and relaxed 200 poses of the adsorbed gas. One of the lowest paths was then tried in DFT. A lower path, or another reaction altogether, may exist. Any barrier between the gas and the path's start wasn't searched for in DFT.", "zero_point_terms": "They are harmonic, from the vibrations of 6 atoms at and around the reacting bonds, with all the others held. Each is for r²SCAN+rVV10's own states, and needn't suit a method whose value is between others."}, "known_errors": ["This sort of step missed our check against measurements. Against 10 barriers from the gas to the dissociation of H₂, CH₄ and NH₃ on elemental metals, derived from experiments, r²SCAN+rVV10 was off by 0.34 eV on average (55% of their mean size), and too low in 9. Of 24 differences over 0.3 eV between those cases, r²SCAN+rVV10 had the right sign in 24, and was off by 0.26 eV (35%) on average. Most of the references are for a rigid face, where ours relaxes. That of H₂ on Ru is on the way in from the gas, where ours is a later saddle. No precursor was checked.", "In 97 random steps of this kind, searched with one potential, a second search with twice the tries found a path more than 0.1 eV lower, or one with no barrier, in 16, where barriers averaged 0.9 eV. Three slower ones hadn't ended, and neither search can find a mechanism that wasn't among its routes.", "On our structures, mostly of non-metals, VASP's single points repeated 133 of r²SCAN+rVV10's barriers to 0.008 eV on average (1% of their mean size), and 159 reaction energies to 0.012 eV (1%). A finer k-mesh moved such values by under 0.01 eV on average (under 1%), and by 0.17 eV at most.", "Energies are electronic ones, extrapolated to no smearing, with no zero-point, thermal or entropy terms and no spin–orbit coupling. They hold for this slab and coverage, and the slab's size wasn't varied for this case."], "doubts": ["Some of these results are doubtful; see the notes after them."], "reacting_bonds": {"site_and_mechanism": "with only the ligand brought to a Ru atom bonded to nine Ru", "bonds_to_break": ["Si65–H66"], "pairs_that_the_search_drew_together": ["H66–Ru55"]}, "outcome": "No barrier was found along this path. DFT followed it downhill to the reacted state. It starts 0.17 eV below the reactants apart, with the gas's nearest atom 3.1 Å from one of the surface's.", "values": [{"quantity": "barrier from the path's start to its end", "definition": "No saddle was found, in r²SCAN+rVV10. The other methods didn't test that.", "eV": {"r²SCAN+rVV10": 0.0}}, {"quantity": "reaction energy, with further reactions", "definition": "The energy of the path's end less that of the reactants apart. It's negative where the step releases energy. The product is the minimum in which this path ends, and may not be the lowest. It isn't that of the equation as written, since other bonds have changed too (in the path's end, Ru51–Si65, Ru51–H69, Ru55–Si65, Ru56–Si65 and Ru56–H67 formed, and Si65–H67 and Si65–H69 parted).", "eV": {"r²SCAN+rVV10": -3.46, "rev-vdW-DF2": -2.94, "RPBE": -2.17}, "agreement": "The slab's 2 methods with dispersion agree on the sign, and span 0.52 eV, or 15% of r²SCAN+rVV10's value. RPBE, without dispersion, has the same sign as r²SCAN+rVV10.", "zero_point_term_to_add_eV": {"r²SCAN+rVV10": -0.1}}], "states": {"about": "All of these are r²SCAN+rVV10's, unless a key names another method. An atom's number is its place in the cell, and a bonded neighbour is any atom within about 1.3 times the sum of the covalent radii, which at a saddle can be a mere contact. Energies count from the surface before the step, with any arriving gas far away. Stiff vibrations are the harmonic ones above 1300 cm⁻¹, of the atoms around the reacting bonds alone. Where a molecule has no bound empty level, its LUMO is a state of its box. A d band's centre is taken from 10 eV below the Fermi level to 5 eV above. The dipole is the whole cell's, and is positive where its positive end is on top.", "in_order": [{"state": "the surface before the step", "is": "a minimum", "bonded_neighbours_Å": {"Ru55": "9 Ru at 2.57 to 2.70"}, "bader_charges_e": {"Ru55": -0.06}, "work_function_eV": 5.15, "d_band_centres_from_the_fermi_level_eV": {"Ru55": -1.65}, "dipole_e_Å": 0.02}, {"state": "the arriving gas", "is": "a molecule of SiH₄", "lengths_Å": {"Si65–H66": 1.48}, "stiff_vibrations_per_cm": [2237, 2242, 2242, 2244], "bonded_neighbours_Å": {"Si65": "H66 1.48, H68 1.48, H67 1.48, H69 1.48", "H66": "Si65 1.48"}, "bader_charges_e": {"Si65": 2.77, "H66": -0.69}, "homo_lumo_gap_eV": {"r²SCAN+rVV10": 8.81}}, {"state": "the path's start", "is": "no minimum, but the point from which DFT's free relaxation began, as the potential's search placed it", "energy_eV": -0.17, "lengths_Å": {"Si65–H66": 1.49, "H66–Ru55": 3.11}}, {"state": "the path's end", "is": "a minimum", "energy_eV": -3.46, "lengths_Å": {"Si65–H66": 2.03, "H66–Ru55": 1.64}, "stiff_vibrations_per_cm": [1837, 1848, 1880, 2235], "bonded_neighbours_Å": {"Ru55": "H66 1.64, Si65 2.33, 9 Ru at 2.63 to 2.87", "Si65": "H68 1.48, Ru55 2.33, Ru51 2.34, Ru56 2.35", "H66": "Ru55 1.64"}, "bader_charges_e": {"Ru55": -0.23, "Si65": 1.74, "H66": -0.21, "sum over the atoms from the gas": 0.36}, "work_function_eV": 4.84, "dipole_e_Å": 0.18, "other_bonds_since_the_reactants": "Ru51–Si65, Ru51–H69, Ru55–Si65, Ru56–Si65 and Ru56–H67 formed, and Si65–H67 and Si65–H69 parted"}]}, "structures": {"about": "Positions in Å of the reacting groups and the atoms that hold them, with the vacuum along +z. The slab is periodic in its plane, so two bonded atoms may be printed a cell apart. The minima and saddles are r²SCAN+rVV10's.", "the path's start": "Ru51 -1.36 5.45 12.31; Ru55 1.34 5.45 12.32; Ru56 -0.01 7.79 12.31; Si65 0.87 5.60 16.80; H66 1.41 5.47 15.42; H67 0.88 7.03 17.20; H68 1.71 4.83 17.74; H69 -0.52 5.09 16.84", "the path's end": "Ru51 -1.43 5.40 12.39; Ru55 1.43 5.40 12.40; Ru56 0.00 7.88 12.39; Si65 0.00 6.22 14.05; H66 1.77 5.22 14.00; H67 -0.04 8.15 14.03; H68 0.02 6.21 15.53; H69 -1.71 5.31 14.02"}, "notes_on_the_results": {"doubts": ["Off the path, the search met a minimum at -3.26 eV in r²SCAN+rVV10, in which bonds have already changed (Ru54–Si65, Ru55–Si65, Ru55–H67, Ru59–Si65 and Ru59–H68 formed, and Si65–H66, Si65–H67 and Si65–H68 parted). So there may be an easier way, and no value counts from it.", "By the path's end, Ru51–Si65, Ru51–H69, Ru55–Si65, Ru56–Si65 and Ru56–H67 formed, and Si65–H67 and Si65–H69 parted too. The equation doesn't show that, and the energies include it."]}, "run_times": ["search for the step's paths with the learned potential PET-MAD and D3(BJ) (69 atoms): 1,043 s on 16 vCPUs (AMD EPYC).", "first guesses at the step's saddles with the learned potential PET-MAD and D3(BJ) (69 atoms): 249 s on 16 vCPUs (AMD EPYC).", "searches for saddles and their ends with a learned potential, and not DFT, 3 runs (69 atoms): 15 to 21 s each on one shared H100.", "turning groups about their bonds, with no energies: 2 s on 4 vCPUs (AMD EPYC).", "relaxations with a learned potential, and not DFT, 2 runs (69 atoms): 25 to 41 s each on one shared H100.", "checks of the proposed structures with the learned potential PET-MAD and D3(BJ), 2 runs (69 atoms): 20 to 52 s each on 8 vCPUs (AMD EPYC, Intel Xeon).", "r²SCAN+rVV10 relaxation in our DFT code, with the learned potential PET-MAD choosing the steps, 8 runs (64 to 69 atoms): 105 to 534 s each on 16 vCPUs (AMD EPYC, Intel Xeon).", "r²SCAN+rVV10 single point in our DFT code, with a search for lower electronic states, 10 runs (64 to 69 atoms): 568 to 1,006 s each on 16 vCPUs (AMD EPYC, Intel Xeon).", "r²SCAN+rVV10 relaxation of a molecule in our DFT code, with the learned potential PET-MAD choosing the steps (5 atoms): 16 s on 8 vCPUs (AMD EPYC).", "r²SCAN+rVV10 single point of a molecule in our DFT code, with a search for lower electronic states (5 atoms): 19 s on 8 vCPUs (AMD EPYC).", "r²SCAN+rVV10 search for saddles and their ends in our DFT code, with the learned potential PET-MAD choosing the steps (69 atoms): 1,030 s on 16 vCPUs (AMD EPYC).", "search for the lowest product with the learned potential PET-MAD and D3(BJ) (69 atoms): 209 s on 16 vCPUs (AMD EPYC).", "rev-vdW-DF2 single point of a molecule in our DFT code, with a search for lower electronic states (5 atoms): 16 s on 8 vCPUs (AMD EPYC).", "RPBE single point of a molecule in our DFT code, with a search for lower electronic states (5 atoms): 9 s on 8 vCPUs (AMD EPYC).", "rev-vdW-DF2 single point in our DFT code, with a search for lower electronic states (64 atoms): 333 s on 16 vCPUs (AMD EPYC).", "RPBE single point in our DFT code, with a search for lower electronic states (64 atoms): 264 s on 16 vCPUs (AMD EPYC).", "rev-vdW-DF2 single points on 2 structures in our DFT code, with a search for lower electronic states (69 atoms): 780 s on 16 vCPUs (AMD EPYC).", "RPBE single points on 2 structures in our DFT code, with a search for lower electronic states (69 atoms): 598 s on 16 vCPUs (AMD EPYC).", "r²SCAN+rVV10 force constants by finite differences in our DFT code, 3 runs (64 to 69 atoms): 195 to 1,401 s each on 16 vCPUs (AMD EPYC).", "r²SCAN+rVV10 force constants by finite differences in our DFT code (5 atoms): 67 s on 8 vCPUs (AMD EPYC)."]}